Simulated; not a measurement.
{"formula": "La2Sc4Sn3O2", "space_group": "I4/mmm", "property": "plasma frequency and Fermi velocity", "method": {"name": "r²SCAN", "program": "The DFT code and BoltzTraP2 26.3.1", "known_error": "In our tests on 28 metals, its plasma frequencies missed the measured ones by 13% in the median and were mostly too high, most of all in the magnets Fe and FeSn, at 1.7 and 2.6 times the measured."}, "notes": ["BoltzTraP2 interpolated the bands from 218 irreducible k-points. The sums over the Fermi surface are at 300 K, without spin–orbit coupling. The plasma frequency is Drude's, unscreened. All electrons are taken to have one mean free path λ, which isn't calculated. Correlations that make electrons heavier are left out.", "These are the figures of the magnetic order that is given, and can change much with that order.", "The remaining notes are on the crystal's structure and ground state.", "r²SCAN can give a metal moments that are too large, or that the real one lacks, and can choose the wrong order."], "structure": {"cell": {"a": 4.447, "c": 25.079}, "sites": [["La", "4e", 0, 0, 0.3051], ["Sc", "8g", 0, 0.5, 0.0791], ["Sn", "2a", 0, 0, 0], ["Sn", "4e", 0, 0, 0.1646], ["O", "4e", 0, 0, 0.4134]], "relaxed_in": "r²SCAN", "starting_structure": "a calculated one from the Alexandria database"}, "values": {"plasma_frequency_eV": 1.79, "rms_fermi_velocity_1e5_m_per_s": 2.93, "resistivity_times_mean_free_path_1e-16_ohm_m2": 48.2, "lowest_plasma_frequency_eV": 1.16, "highest_plasma_frequency_eV": 2.03, "resistivity_times_mean_free_path_along_best_axis_1e-16_ohm_m2": 38.1, "resistivity_times_mean_free_path_along_worst_axis_1e-16_ohm_m2": 102, "spin_polarisation_of_current_percent": 47}, "ground_state": {"method": "r²SCAN", "program": "dft", "energy_above_hull_meV_per_atom": 56, "magnetic_order": "ferromagnetic", "kind_of_order_is_decided_in_this_method": false}, "notes_on_the_results": {"notes": ["The plasma frequency is 2.03 eV in the ab plane and 1.16 along c, with a root mean square of 1.79.", "The resistivity times λ is 38.1 × 10⁻¹⁶ Ω m² in the ab plane and 102 along c, with a harmonic mean of 48.2.", "The mean plasma frequency is 1.53 eV for the majority spin and 0.92 eV for the minority spin, which add in squares. In these sums the two spins have 0.17 and 0.15 states per eV and atom, with root-mean-square velocities of 3.49 and 2.18 × 10⁵ m/s. With one relaxation time, the current's spin polarisation is 47%, in favour of the majority spin."]}, "run_times": {"this_property": ["r²SCAN single point with band energies, 5 runs (11 atoms, 400 k-points, spin-polarised): from 18 s (bands at 40 k-points) to 46 s (bands at 320 k-points) on 16 vCPUs (AMD EPYC), summing to 2.6 min.", "BoltzTraP2, band interpolation and Boltzmann transport, 3 runs (11 atoms, 12 bands): from 3 s (108 irreducible k-points) to 4 s (218 irreducible k-points) on 4 vCPUs (AMD EPYC), summing to 11 s.", "Together these used 43 vCPU-minutes."]}}